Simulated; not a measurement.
{"formula": "Li2NbVOs2Ge2", "space_group": "P-4m2", "property": "effective masses", "method": {"name": "r²SCAN without spin–orbit coupling or phonons, as the bare bands' conductivity masses, averaged over each edge's carriers at 300 K", "program": "The DFT code and BoltzTraP2 26.3.1", "known_error": "We have no test on the edges of a gap that may lie between d levels, whose masses depend strongly on the functional."}, "notes": ["A carrier's mass is the harmonic mean over directions.", "The distance to the next band is the least at one k-point, among the states within 0.1 eV of the edge.", "Spin–orbit coupling on its heavy atoms can change the masses markedly.", "Coordinates of k are in the reciprocal axes of the conventional cell.", "The remaining notes are on the crystal's structure and ground state.", "In an intermetallic compound, boride, carbide or silicide of a transition metal, the gap in r²SCAN can be too wide as well as too narrow."], "caution": "Some of these results are doubtful; see the notes after them.", "structure": {"cell": {"a": 4.258, "c": 6.046}, "sites": [["Li", "2g", 0, 0.5, 0.2636], ["Nb", "1a", 0, 0, 0], ["V", "1c", 0.5, 0.5, 0.5], ["Os", "2g", 0, 0.5, 0.7427], ["Ge", "1b", 0.5, 0.5, 0], ["Ge", "1d", 0, 0, 0.5]], "relaxed_in": "r²SCAN", "starting_structure": "a calculated one from the Open Quantum Materials Database"}, "values": {"electron_mass_mₑ": 0.59, "electron_masses_by_direction_mₑ": {"in the ab plane": 0.6, "along c": 0.56}, "electron_density_of_states_mass_mₑ": 0.65, "effective_density_of_conduction_states_at_300_K_per_cm3": 1.3e+19, "conduction_bottom_at": "M", "distance_to_the_next_conduction_band_eV": 0.08, "hole_mass_mₑ": 0.49, "hole_masses_by_direction_mₑ": {"in the ab plane": 0.53, "along c": 0.42}, "hole_density_of_states_mass_mₑ": 0.76, "effective_density_of_valence_states_at_300_K_per_cm3": 1.7e+19, "valence_top_at": "R", "distance_to_the_next_valence_band_eV": 0.09}, "ground_state": {"method": "r²SCAN", "program": "dft", "energy_above_hull_meV_per_atom": 0, "magnetic_order": "none"}, "notes_on_the_results": {"notes": ["HSE06 puts the conduction bottom near k = (0.32, 0.32, 0.5), so the electrons' masses may differ from these.", "The gap of these bands, 0.18 eV, is well under HSE06's with spin–orbit coupling, 0.58, but HSE06 can overstate the gaps of such compounds, so either may be the nearer."]}, "run_times": {"this_property": ["r²SCAN single point with band energies, 3 runs (8 atoms, 192 k-points): from 10 s (bands at 29 k-points) to 22 s (bands at 256 k-points) on 4 vCPUs (Intel Xeon), summing to 45 s.", "r²SCAN single point with band energies, 3 runs (8 atoms, 192 k-points): from 5 s to 13 s (both of those: bands at 320 k-points) on 16 vCPUs, summing to 28 s.", "BoltzTraP2, band interpolation and Boltzmann transport (8 atoms, 6 bands, 576 irreducible k-points): 31 s on 4 vCPUs (AMD EPYC).", "Together these used 13 vCPU-minutes."]}}